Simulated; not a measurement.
{"step": "AlF2* → AlF* + F*", "face": "W(110)", "about": "Part of a network of reactions for the thermal atomic layer deposition of W on itself. The slab was cut from the crystal at rev-vdW-DF2's lattice (a = 3.172 Å), and is 6.7 Å thick, with its lowest 50% of atoms held. In rev-vdW-DF2's tests of this slab with Cl, CO and an adatom, a finer k-mesh than the energies' moved an energy of adsorption by up to 0.04 eV (2.1%), a wider cell (where the site was the same) by 0.010 eV (0.5%), and more held layers by 0.02 eV (0.8%), where the percentages are of those energies' mean size.", "method": "Plane-wave PAW DFT in our DFT code. rev-vdW-DF2 made the structures and vibrations, from starts that learned potentials proposed, and r²SCAN+rVV10, optB88-vdW and RPBE are single points on those structures. optB88-vdW is close kin to rev-vdW-DF2, so their agreement shows little, and RPBE has no dispersion, so it binds large fragments too weakly. A star marks what is adsorbed. Each fragment is alone in its cell on a clean face, where a film that grows is crowded and rough. Energies are electronic, with no zero-point energy unless they say so. The slab is W64, with its lowest 32 atoms held, in a cell of 1.14 nm² by 22.5 Å, with a dipole correction. Its k-mesh is 3×3 for structures and 3×3 for energies, which are extrapolated from a Gaussian smearing of 0.2 eV. Each energy had a search for lower electronic states. rev-vdW-DF2's also tested for a magnet, and the other methods have spin only where it found one. Wavenumbers are with the slab held still, so by the reduced mass the stretch of a bond to one of its atoms is too low, by up to about half where that atom is much the lighter. Reactants and products are each at their lowest found, and apart, from runs that aren't among those timed here. Atoms count as bonded within 1.22 times the sum of their covalent radii plus 0.1 Å, and hollows of different stacking aren't told apart.", "search": "The learned potential PET-MAD began 18 scans and 40 guesses with the bonds half made, and refined the lowest, which it also tried at 24 other places. Another learned potential climbed from 32 copies of the lowest tops. DFT tried 4 of the lowest paths, and a lower one may exist. Moves between sites and conformers are taken to be faster than the step. One calculator jumped between all these structures, which is the likely cause of any warning on its trajectory's energy.", "known_errors": ["Against 15 barriers of small molecules on Ru, Rh, Ir and NiAl, derived from measurements (three are those of functionals that match molecular beams, one of them RPBE), the mean absolute error was 0.41 eV (46% of the mean size) in rev-vdW-DF2, 0.50 (55%) in r²SCAN+rVV10, 0.35 (39%) in optB88-vdW and 0.16 (18%) in RPBE. On average rev-vdW-DF2 put the 7 from the gas 0.56 eV (77%) too low, the 5 splittings on the surface 0.29 eV (31%) too low and the 3 recombinations 0.28 eV (22%) too high. In rev-vdW-DF2, 29 differences between them of over 0.2 eV (0.87 on average) were 58% off, and 86% had the right sign. So rev-vdW-DF2 missed our pass mark (0.2 eV and 25%, with differences under 50% off and 85% right in sign). RPBE met it. Trends between faces are barely tested. No measured case had a halogen, a precursor or a large ligand, or was on Mo or a silicide.", "In all 26 whole reactions that were checked against tabulated enthalpies (of metal halides, carbonyls and RuO₄), all four methods put the way from the gaseous precursor to the film too far uphill, by a mean 1.6 to 1.9 eV a molecule (47% to 57% of the mean size). Their spread doesn't show this error, and how it's shared among the steps is unknown.", "A random 162 steps were searched again on PET-MAD alone, about three times as hard and from another seed. In rev-vdW-DF2 its top was over 0.1 eV lower (about 14% of a typical barrier) in 24, and that much higher in 11. Only 10 of the lower ones were converged saddles that lead to the products, and those were at most 0.5 eV lower.", "As a test of the program alone, VASP made r²SCAN+rVV10 single points on the same structures for 1099 steps of smaller fragments without spin. Its barriers differed from our DFT code's by a mean 0.004 eV (0.6% of their mean size), and by at most 0.03."], "outcome": "The top is a saddle that was converged on DFT's forces, with a negative curvature along its mode. DFT relaxations from its two sides gave the structures before and after it. Those could stop at 0.05 eV/Å, so either may be a shelf and no true minimum.", "top_above_the_reactants_eV": {"rev-vdW-DF2": 0.5, "r²SCAN+rVV10": 0.55, "optB88-vdW": 0.53, "RPBE": 0.47, "range": "0.08 eV, 16% of their mean size (0.05 eV without RPBE)"}, "reaction_energy_eV": {"rev-vdW-DF2": 0.24, "r²SCAN+rVV10": 0.22, "optB88-vdW": 0.27, "RPBE": 0.27, "range": "0.05 eV, 20% of their mean size (0.05 eV without RPBE)", "signs": "agree"}, "rates": {"about": "By transition-state theory, at kT/h over the highest in free energy of the top and the two sides, with no tunnelling, diffusion or count of equivalent paths. Where two fragments meet, a constant is per site, and is to be multiplied by both coverages. The adsorbate's atoms vibrate harmonically on a rigid slab, with imaginary modes and those under 50 cm⁻¹ raised to that, which understates the entropy of what is loosely bound.", "°C": [200, 300, 400], "forward": {"rev-vdW-DF2_zero_point_change_to_the_top_eV": -0.02, "rev-vdW-DF2_prefactor_over_the_top_at_300_°C_per_s": "6.0e+12", "log10_rate_constant_per_s": {"rev-vdW-DF2": [7.7, 8.6, 9.2], "r²SCAN+rVV10": [7.1, 8.1, 8.9], "optB88-vdW": [7.4, 8.3, 9.0], "RPBE": [8.0, 8.8, 9.4], "range": [0.9, 0.7, 0.5], "range_without_RPBE": [0.6, 0.5, 0.3]}}, "backward": {"rev-vdW-DF2_zero_point_change_to_the_top_eV": -0.01, "rev-vdW-DF2_prefactor_over_the_top_at_300_°C_per_s": "5.0e+12", "log10_rate_constant_per_s": {"rev-vdW-DF2": [9.9, 10.4, 10.8], "r²SCAN+rVV10": [9.2, 9.8, 10.3], "optB88-vdW": [10.1, 10.5, 10.9], "RPBE": [10.6, 11.0, 11.3], "range": [1.4, 1.2, 1.0], "range_without_RPBE": [0.9, 0.7, 0.6]}}}, "in_rev-vdW-DF2": {"apart": {"AlF2*": "Al to 4 W; F to 1 W", "AlF*": "Al to 4 W", "F*": "F to 2 W"}, "along_the_path": {"before": {"eV_against_the_top_on_the_structures_mesh": -0.39, "parting_Al1–F2_Å": 1.79, "bonded": "Al to 4 W; F to 1 W"}, "top": {"eV_against_the_top_on_the_structures_mesh": 0.0, "parting_Al1–F2_Å": 3.13, "bonded": "Al to 4 W; F to 1 W"}, "after": {"eV_against_the_top_on_the_structures_mesh": -0.19, "parting_Al1–F2_Å": 3.81, "bonded": "Al to 4 W; F to 3 W"}}, "at_the_top": {"bonds_to_the_slab_Å": {"Al1–W(s)": [2.65, 2.65, 2.88, 3.04], "F2–W(s)": [1.96]}, "own_bonds_Å": {"Al1–F3": 1.66}, "bader_charge_e": -0.1, "bader_charges_e": {"Al1": 1.46, "F2": -0.68, "F3": -0.87}, "work_function_eV": {"clean": 5.02, "with_it": 5.63}, "d_band_centre_of_the_bonded_atoms_when_clean_eV": 0.0, "largest_move_of_a_slab_atom_Å": 0.21, "wavenumbers_cm-1": "10i 70 78 82 137 155 223 498 823", "structure_Å": "Al1 0.00 0.00 2.07; F2 2.55 -1.81 2.01; F3 0.00 0.00 3.73; W(s) 1.95 -1.38 0.20; W(s) 1.11 1.21 -0.01; W(s) -0.77 -1.45 -0.01; W(s) -1.66 1.18 0.05"}}, "run_times": ["a search for a fragment's poses with the learned potential PET-MAD (67 atoms): 596 s on 16 vCPUs (Intel Xeon).", "a search for a step's saddles with the learned potential PET-MAD (67 atoms): 614 s on 16 vCPUs (Intel Xeon).", "rev-vdW-DF2 search for a saddle and its ends in our DFT code, with the learned potential PET-MAD choosing the steps, 2 runs (67 atoms): 593 to 1,034 s each on 16 vCPUs (AMD EPYC).", "rev-vdW-DF2 relaxation of a slab in our DFT code (64 atoms): 78 s on 16 vCPUs (Intel Xeon).", "rev-vdW-DF2 single point on a slab in our DFT code, with a search for lower electronic states, 3 runs (64 to 67 atoms): 35 to 337 s each on 16 vCPUs (AMD EPYC).", "r²SCAN+rVV10 single point on a slab in our DFT code, with a search for lower electronic states, 2 runs (64 to 67 atoms): 196 to 250 s each on 16 vCPUs (Intel Xeon).", "optB88-vdW single point on a slab in our DFT code, with a search for lower electronic states, 2 runs (64 to 67 atoms): 75 to 145 s each on 16 vCPUs (AMD EPYC, Intel Xeon).", "RPBE single point on a slab in our DFT code, with a search for lower electronic states, 2 runs (64 to 67 atoms): 36 to 140 s each on 16 vCPUs (AMD EPYC, Intel Xeon).", "searches for saddles and their ends with a learned potential, and not DFT (67 atoms): 11 s on one shared H100.", "rev-vdW-DF2 force constants of an adsorbate by finite differences in our DFT code (67 atoms): 1,053 s on 16 vCPUs (Intel Xeon)."]}